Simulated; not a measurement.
{"material": "amorphous Al₉₅Si₅ oxynitride with 23% N", "nominal_atomic_percent": {"Al": 40.12, "N": 13.29, "O": 44.48, "Si": 2.11}, "how_its_cells_were_made": "The learned potential PET-MAD-S 1.6 cooled 6 melts of about 98 atoms (starting temperature 3500 to 4300 K) at 78 to 94 K/ps, with its pressure corrected to DFT's, to 45% of their starting temperature, and then to 300 K in a few ps. VASP, in r²SCAN+rVV10 without spin, then relaxed each glass's atoms and volume at 0 K. Springs kept the hot anions from pairing. So fast a quench leaves more disorder than a real glass has, and the composition may really crystallise or unmix.", "cell": "Number 6 of 6. One cell's values scatter about the glass's.", "atoms_in_the_cell": {"Al": 39, "N": 13, "O": 43, "Si": 2}, "structure": {"method": "A learned potential's quench, last relaxed in r²SCAN+rVV10 by our DFT code.", "cubic_cell_side_angstrom": 10.147, "positions_angstrom": {"Al": [[8.71, 2.16, 7.79], [1.58, 9.06, 0.36], [1.68, 5.57, 6.8], [0.32, 6.92, 8.8], [1.92, 0.32, 2.85], [4.9, 9.59, 0.68], [0.25, 4.23, 9.53], [10.12, 0.09, 8.89], [6.58, 1.78, 5.5], [7.9, 3.97, 5.92], [5.06, 2.62, 1.15], [3.06, 4.31, 9.03], [7.09, 9.54, 8.93], [6.64, 5.4, 2.11], [5.33, 3.78, 4.06], [5.3, 9.24, 6.46], [0.75, 3.56, 5.27], [1.69, 2.06, 7.35], [7.19, 6.86, 6.88], [4.89, 0.21, 3.57], [6.66, 8.15, 2.02], [7.57, 6.45, 9.51], [3.92, 3.26, 6.45], [3.49, 7.95, 2.9], [8.5, 2.4, 3.6], [8.32, 6.71, 4.29], [6.21, 3.73, 8.4], [2.79, 5.55, 4.04], [9.5, 5.55, 1.55], [9.14, 0.02, 2.01], [7.73, 9.57, 4.64], [3.64, 4.89, 1.55], [2.53, 1.75, 0.06], [0.12, 0.62, 5.11], [1.24, 3.25, 2.4], [3.71, 0.11, 8.4], [2.58, 8.99, 5.45], [8.0, 2.93, 0.64], [3.32, 7.12, 9.05]], "N": [[1.89, 0.25, 9.3], [8.36, 8.11, 5.66], [3.22, 6.47, 7.32], [9.31, 6.02, 9.89], [7.08, 2.75, 7.1], [5.25, 4.27, 2.23], [4.98, 8.86, 2.39], [4.31, 4.98, 5.19], [6.01, 10.11, 5.03], [7.14, 3.33, 4.35], [3.3, 7.45, 4.71], [8.49, 1.07, 4.95], [0.82, 9.18, 5.68]], "O": [[1.66, 2.95, 9.1], [9.89, 8.62, 8.13], [4.84, 2.43, 5.19], [1.33, 1.87, 5.42], [3.4, 1.66, 7.45], [3.5, 3.33, 0.49], [0.25, 0.28, 3.28], [3.67, 5.68, 10.03], [5.59, 7.43, 6.32], [5.2, 1.52, 2.49], [0.11, 1.29, 7.55], [4.08, 8.65, 9.54], [4.26, 1.01, 0.06], [0.22, 6.68, 6.95], [1.33, 5.26, 5.03], [1.84, 1.7, 1.75], [5.7, 10.04, 7.98], [2.16, 3.74, 6.71], [7.8, 5.68, 5.7], [7.4, 7.84, 8.4], [9.98, 9.59, 0.57], [1.69, 7.55, 9.69], [6.38, 2.97, 10.07], [8.07, 4.42, 1.63], [7.96, 9.14, 2.87], [6.88, 5.4, 8.24], [3.59, 9.31, 6.82], [3.11, 6.34, 2.41], [9.54, 3.6, 6.45], [2.27, 8.99, 1.96], [6.83, 6.73, 3.3], [8.33, 0.61, 8.8], [1.34, 5.26, 8.6], [2.63, 4.05, 3.0], [8.47, 1.72, 1.87], [9.49, 6.37, 3.05], [6.68, 6.7, 0.85], [0.6, 4.29, 1.14], [6.66, 9.36, 0.48], [3.13, 0.02, 4.1], [10.12, 3.22, 3.63], [4.5, 3.89, 8.04], [9.03, 3.11, 9.35]], "Si": [[9.9, 8.21, 6.49], [4.18, 6.55, 5.93]]}}, "density": {"method": "The volume that VASP's r²SCAN+rVV10 gave after the learned potential's quench.", "known_error": "It was 4% from the measured density (root mean square) in 45 oxide glasses and dense films.", "g_per_cm3": 3.15}, "thermal_conductivity": {"method": "Calculated by the harmonic theory of Allen and Feldman, in r²SCAN+rVV10 without spin, by our plane-wave PAW DFT code. That relaxed the cell's atoms again at its volume, to 0.003 eV/Å, and found its force constants by perturbation theory, at 500 eV and Γ. They were interpolated to 4×4×4 wavevectors, with the long-ranged forces of the Born charges. A mode's diffusivity sums its couplings to the others by the heat flux, and we gave that sum's delta function a Gaussian's standard deviation of 1.6 meV, which is four spacings of the lower half of the modes. The modes have Bose–Einstein statistics, and the structure is frozen at every temperature. Anharmonicity, the long free paths of sound waves, any electrons' heat and a film's interfaces are left out.", "known_error": "It usually reads low, and it failed its check on films. For about 55 bulk oxide glasses at room temperature, it gave a median 0.8 of the measured value, and 0.65 to 1.1 for eight in ten. About a quarter of those were measured as diffusivities, which we multiplied by our own heat capacities. For 19 oxide and nitride films the median was 0.8 too, but that range was 0.5 to 1.6, and it predicted the changes between one laboratory's films no better than assuming none. In–Zn and In–Ga–Zn oxides read 0.45 to 0.75, and no oxide of Hf or Zr could be checked. Other temperatures are nearly unchecked, and the cold values can be much lower still, as Si₃N₄'s was at 100 K.", "cautions": ["Some of these results are doubtful; see the notes after them."], "at_300_k_w_per_m_k": 1.59, "along_x_y_and_z_at_300_k_w_per_m_k": [1.46, 1.62, 1.68], "by_temperature_w_per_m_k": {"100 K": 0.588, "150 K": 0.949, "200 K": 1.23, "250 K": 1.43, "300 K": 1.59, "400 K": 1.78, "500 K": 1.9, "600 K": 1.97}, "notes_on_the_results": {"cautions": ["In this cell, halving or doubling the Gaussian changes the value at 100 K by 18%."]}}, "dielectric_response": {"method": "Perturbation theory in r²SCAN+rVV10 by our DFT code, on a shifted 2×2×2 mesh, with the ions' part from the harmonic modes at Γ. One soft mode can dominate that part in a cell.", "known_error": "These weren't themselves checked against measurements. In 356 oxide cells both constants were a median 2% above those of a method in VASP, whose static constant erred by about 25% against measured oxides. That one was 1.6 to 1.8 times too high for five of nine films with much La or Zr, and only 0.4 to 0.6 of the four highest measured constants, those of Nb₂O₅, SrTa₂O₆, LaLuO₃ and a bismuth borate.", "electronic_dielectric_constant": 3.12, "static_dielectric_constant": 9.01, "mean_born_charges_e": {"Al": 2.73, "N": -2.24, "O": -1.94, "Si": 3.0}}, "run_times": ["r²SCAN+rVV10 relaxation, perturbation theory with a field and Allen–Feldman sums in our DFT code (97 atoms): 312 s on 16 vCPUs (AMD EPYC)."]}